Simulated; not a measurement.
{"material": "amorphous Si₅₈La₃₀Ca₁₂ oxide", "nominal_atomic_percent": {"Ca": 4.4, "La": 10.99, "O": 63.37, "Si": 21.25}, "how_its_cells_were_made": "The learned potential PET-MAD-S 1.6 cooled 6 melts of about 100 atoms (starting temperature 3800 to 4000 K) at 84 to 88 K/ps, with its pressure corrected to DFT's, to 45% of their starting temperature, and then to 300 K in a few ps. VASP, in r²SCAN+rVV10 without spin, then relaxed each glass's atoms and volume at 0 K. Springs kept the hot anions from pairing. So fast a quench leaves more disorder than a real glass has, and the composition may really crystallise or unmix.", "cells": 6, "density": {"method": "The volume that VASP's r²SCAN+rVV10 gave after the learned potential's quench.", "known_error": "It was 4% from the measured density (root mean square) in 45 oxide glasses and dense films.", "g_per_cm3": 3.91}, "thermal_conductivity": {"method": "Calculated by the harmonic theory of Allen and Feldman, in r²SCAN+rVV10 without spin, by our plane-wave PAW DFT code. That relaxed each cell's atoms again at its volume, to 0.003 eV/Å, and found its force constants by perturbation theory, at 500 eV and Γ. They were interpolated to 4×4×4 wavevectors, with the long-ranged forces of the Born charges. A mode's diffusivity sums its couplings to the others by the heat flux, and we gave that sum's delta function a Gaussian's standard deviation of 1.2 to 1.3 meV, which is four spacings of the lower half of the modes. The modes have Bose–Einstein statistics, and the structure is frozen at every temperature. Anharmonicity, the long free paths of sound waves, any electrons' heat and a film's interfaces are left out.", "known_error": "It usually reads low, and it failed its check on films. For about 55 bulk oxide glasses at room temperature, it gave a median 0.8 of the measured value, and 0.65 to 1.1 for eight in ten. About a quarter of those were measured as diffusivities, which we multiplied by our own heat capacities. For 19 oxide and nitride films the median was 0.8 too, but that range was 0.5 to 1.6, and it predicted the changes between one laboratory's films no better than assuming none. In–Zn and In–Ga–Zn oxides read 0.45 to 0.75, and no oxide of Hf or Zr could be checked. Other temperatures are nearly unchecked, and the cold values can be much lower still, as Si₃N₄'s was at 100 K.", "numerical_tests": "In tests on three to fourteen oxide cells each, other k-points, a higher cutoff or HSE06 moved the value at 300 K by under 2%. Twice the atoms moved Al₂O₃'s by 2%, and SiO₂'s by −1 ± 8%. VASP's force constants, with our own sum, agreed within 3% in two cells.", "at_300_k_w_per_m_k": 0.648, "its_standard_error_over_the_cells": 0.01, "by_cell_at_300_k_w_per_m_k": {"1": 0.646, "2": 0.666, "3": 0.658, "4": 0.685, "5": 0.617, "6": 0.616}, "thermal_diffusivity_at_300_k_mm2_per_s": 0.324, "by_temperature_w_per_m_k": {"100 K": 0.363, "150 K": 0.478, "200 K": 0.554, "250 K": 0.608, "300 K": 0.648, "400 K": 0.703, "500 K": 0.738, "600 K": 0.76}}, "minimum_thermal_conductivity": {"method": "Cahill and Pohl's formula, for comparison, with the speeds of sound from Voigt's averages of VASP's r²SCAN+rVV10 elastic constants. For those a learned potential proposed how the ions follow a strain.", "known_error": "For about 75 oxides and nitrides, the value at 300 K was a median 1.0 times the measured one, and 0.7 to 1.6 for eight in ten. Such cells' Young's moduli average about a fifth under the measured ones, so the speeds are probably a tenth low.", "longitudinal_and_transverse_speeds_km_per_s": [5.04, 2.7], "at_300_k_w_per_m_k": 0.9, "at_high_temperature_w_per_m_k": 1.0}, "thermodynamics": {"method": "Our harmonic sums over the same r²SCAN+rVV10 modes of our DFT code, at constant volume.", "known_error": "They weren't checked against measurements. They leave out anharmonicity, expansion, the glass transition and the configurational entropy.", "heat_capacity_j_per_g_k": {"100 K": 0.218, "150 K": 0.321, "200 K": 0.4, "250 K": 0.462, "300 K": 0.512, "400 K": 0.584, "500 K": 0.631, "600 K": 0.662}, "vibrational_entropy_at_300_k_j_per_k_and_mole_of_atoms": 18.1, "zero_point_energy_mev_per_atom": 84.8}, "vibrations": {"method": "Our sums over the same harmonic r²SCAN+rVV10 modes and Allen–Feldman diffusivities of our DFT code, with the cells pooled. A participation ratio is 1 where all atoms share a mode's energy equally.", "known_error": "They weren't checked against measurements. In four cells of various glasses, VASP's wavenumbers agreed within about 5 cm⁻¹ (root mean square). So small a cell describes the lowest band poorly, and overstates a localised mode's participation ratio.", "columns": ["per cent of the modes", "their mean diffusivity in mm²/s", "per cent of the conductivity at 300 K", "their mean participation ratio at Γ", "per cent of the infrared intensity at Γ, by the Born charges of every cell"], "by_wavenumber_per_cm": {"0 to 100": [8.9, 0.608, 24.4, 0.22, 0.9], "100 to 200": [17.4, 0.399, 30.4, 0.37, 6.4], "200 to 300": [14.9, 0.299, 18.1, 0.4, 7.9], "300 to 400": [12.1, 0.234, 10.3, 0.37, 6.5], "400 to 500": [11.5, 0.25, 9.0, 0.39, 11.0], "500 to 600": [7.3, 0.194, 3.9, 0.34, 4.5], "600 to 700": [3.2, 0.073, 0.5, 0.2, 2.0], "700 to 800": [3.6, 0.087, 0.5, 0.15, 3.4], "800 to 900": [3.9, 0.059, 0.3, 0.09, 10.9], "900 to 1000": [9.0, 0.157, 1.4, 0.18, 27.3], "1000 to 1100": [6.9, 0.235, 1.3, 0.17, 16.1], "1100 to 1200": [1.2, 0.194, 0.1, 0.07, 2.7], "1200 to 1300": [0.1, 0.054, 0.0, 0.02, 0.4]}}, "dielectric_response": {"method": "Perturbation theory in r²SCAN+rVV10 by our DFT code, on a shifted 2×2×2 mesh, with the ions' part from the harmonic modes at Γ. One soft mode can dominate that part in a cell, so these are medians over every cell.", "known_error": "These weren't themselves checked against measurements. In 356 oxide cells both constants were a median 2% above those of a method in VASP, whose static constant erred by about 25% against measured oxides. That one was 1.6 to 1.8 times too high for five of nine films with much La or Zr, and only 0.4 to 0.6 of the four highest measured constants, those of Nb₂O₅, SrTa₂O₆, LaLuO₃ and a bismuth borate.", "electronic_dielectric_constant": 2.98, "static_dielectric_constant": 10.9, "mean_born_charges_e": {"Ca": 2.42, "La": 3.97, "O": -1.93, "Si": 3.19}}, "run_times": ["r²SCAN+rVV10 relaxation, perturbation theory with a field and Allen–Feldman sums in our DFT code, 6 runs (98 to 104 atoms): 409 to 532 s each on 16 vCPUs (AMD EPYC)."]}